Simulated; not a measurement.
{"formula": "Sr3Sc2O6", "space_group": "I4/mmm", "property": "effective masses", "method": {"name": "r²SCAN without spin–orbit coupling or phonons, as the bare bands' conductivity masses, averaged over each edge's carriers at 300 K", "program": "The DFT code and BoltzTraP2 26.3.1", "known_error": "In our tests against HSE06 with spin–orbit coupling, r²SCAN's mean masses were 8% off for the electrons of 12 semiconductors and 13% off for the holes of nine, which were mostly too light."}, "notes": ["A carrier's mass is the harmonic mean over directions.", "The distance to the next band is the least at one k-point, among the states within 0.1 eV of the edge.", "Values are capped at 50 mₑ. A heavier mass is only rough, and the interpolation's noise can make it far too light.", "Coordinates of k are in the reciprocal axes of the conventional cell.", "The remaining notes are on the crystal's structure and ground state.", "The gap in r²SCAN is typically 20 to 30% too narrow, by our tests."], "structure": {"cell": {"a": 4.056, "c": 20.066}, "sites": [["Sr", "2a", 0, 0, 0], ["Sr", "4e", 0, 0, 0.1811], ["Sc", "4e", 0, 0, 0.3986], ["O", "4e", 0, 0, 0.3013], ["O", "8g", 0, 0.5, 0.0826]], "relaxed_in": "r²SCAN", "starting_structure": "a calculated one, made by putting other elements into a structure from the Materials Project or the Crystallography Open Database and relaxing it with the learned potential PET-OMat"}, "values": {"electron_mass_mₑ": 1.3, "electron_masses_by_direction_mₑ": {"in the ab plane": 0.89, "along c": "over 50"}, "electron_density_of_states_mass_mₑ": 2.4, "effective_density_of_conduction_states_at_300_K_per_cm3": 9.5e+19, "conduction_bottom_at": "zone-boundary point k = (0.5, 0.5, 0)", "distance_to_the_next_conduction_band_eV": 2.27, "hole_mass_mₑ": 1.3, "hole_masses_by_direction_mₑ": {"in the ab plane": 0.9, "along c": "over 50"}, "hole_density_of_states_mass_mₑ": 2.4, "effective_density_of_valence_states_at_300_K_per_cm3": 9.5e+19, "valence_top_at": "zone-boundary point k = (0.5, 0.5, 0.5)", "distance_to_the_next_valence_band_eV": 0.11}, "ground_state": {"method": "r²SCAN", "program": "dft", "energy_above_hull_meV_per_atom": 35, "magnetic_order": "none"}, "notes_on_the_results": {"notes": ["Electrons, whose edge lies at the zone-boundary point k = (0.5, 0.5, 0): 0.89 mₑ in the ab plane and 4700 along c, with a harmonic mean of 1.34. Their density-of-states mass, with all bands and valleys, is 2.43 mₑ. At the edge's own wavevector, the next band lies 2.41 eV higher. Among the states within 0.1 eV of the edge, that vertical distance falls to about 2.27 eV.", "The valence band comes within 0.02 eV of its top at the zone-boundary point k = (0.5, 0.5, 0) too.", "Holes, whose edge lies at the zone-boundary point k = (0.5, 0.5, 0.5): 0.90 mₑ in the ab plane and 71000 along c, with a harmonic mean of 1.35. Their band comes within 0.02 eV of that edge at the zone-boundary point k = (0.5, 0.5, 0), where the gap counts as direct. Their density-of-states mass, with all bands and valleys, is 2.43 mₑ. At the edge's own wavevector, the next band lies 0.16 eV lower. Among the states within 0.1 eV of the edge, that vertical distance falls to about 0.11 eV."]}, "run_times": {"this_property": ["r²SCAN single point with band energies, 4 runs (11 atoms, 64 k-points): from 4 s (bands at 1 k-point) to 10 s (bands at 90 k-points) on 4 vCPUs (AMD EPYC), summing to 31 s.", "r²SCAN single point with band energies, 2 runs (11 atoms, 64 k-points, bands at 320 k-points): 11 to 13 s each on 16 vCPUs (AMD EPYC).", "BoltzTraP2, band interpolation and Boltzmann transport (11 atoms, 3 bands, 204 irreducible k-points): 3 s on 4 vCPUs (Intel Xeon).", "Together these used 8.7 vCPU-minutes."]}}